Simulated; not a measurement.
{"formula": "C16H16N2O3", "space_group": "P-1", "property": "orbital make-up of the electronic states", "method": {"name": "r²SCAN+rVV10, with Löwdin's projections of the states", "program": "our DFT code", "known_error": "In our tests on 61 crystals, our DFT code and VASP agreed within 0.05 eV on a centre and 1 point on a share nine times in ten, but another choice of orbitals often changes a share by 10 to 60% of itself, and typically moves a centre by 0.1 eV, or by 0.3 for an early metal's d and 0.7 for a metal's p."}, "notes": ["Our DFT code projects the states on free atoms' orbitals, made orthogonal by Löwdin's method, and our own script averages over energy, so counts and shares are approximate.", "A shell's centre is the mean energy of the middle 80% of its filled states, over all its element's atoms, and its marks are the means around their 10% and 90% points. Its count includes its share of the bonds, so a formally empty shell has one too.", "What a shell has below the lowest energy that is counted, as in the 2s bands of N, O and F, is left out, so its count can be short.", "Energies are from the valence-band top, and states are counted down to −12 eV. A shell may have gaps between its marks, so its centre is a mean and needn't be a level. Weight in a distant band can pull a mark far out, and the centre too.", "The shares of the highest filled and the lowest empty state are means over any states that are degenerate with them. Those within 0.3 eV can differ, since a flatter band nearby can outweigh that state.", "The rest of the states lies in shells that aren't named, such as most elements' outer s, or in no orbital, as between the atoms.", "The remaining notes are on the crystal's structure and ground state.", "In a crystal of molecules, the gap in r²SCAN+rVV10 was typically 35 to 45% narrower than by G₀W₀ in our tests."], "structure": {"cell": {"a": 7.828, "b": 8.142, "c": 10.662, "alpha": 77.32, "beta": 73.07, "gamma": 78.93}, "sites": [["C", "2i", 0.0289, 0.1647, 0.0712], ["C", "2i", 0.0866, 0.5266, 0.2187], ["C", "2i", 0.0878, 0.2596, 0.5509], ["C", "2i", 0.095, 0.3868, 0.748], ["C", "2i", 0.1288, 0.3813, 0.1544], ["C", "2i", 0.1426, 0.2496, 0.6666], ["C", "2i", 0.1464, 0.1309, 0.4763], ["C", "2i", 0.1904, 0.0491, 0.106], ["C", "2i", 0.2321, 0.5864, 0.2399], ["C", "2i", 0.2584, 0.1058, 0.7039], ["C", "2i", 0.2557, 0.9844, 0.5187], ["C", "2i", 0.3116, 0.9721, 0.6338], ["C", "2i", 0.3484, 0.1486, 0.0651], ["C", "2i", 0.3902, 0.7023, 0.4974], ["C", "2i", 0.4055, 0.5101, 0.2057], ["C", "2i", 0.4495, 0.3625, 0.1455], ["H", "2i", -0.0003, 0.3698, 0.5173], ["H", "2i", 0.0491, 0.1957, 0.9633], ["H", "2i", 0.0948, 0.8923, 0.8865], ["H", "2i", 0.1221, 0.6087, 0.8567], ["H", "2i", 0.1038, 0.1395, 0.3868], ["H", "2i", 0.1598, 0.0003, 0.2132], ["H", "2i", 0.2039, 0.7011, 0.2823], ["H", "2i", 0.2263, 0.9398, 0.0549], ["H", "2i", 0.3065, 0.0978, 0.791], ["H", "2i", 0.3083, 0.6502, 0.595], ["H", "2i", 0.3948, 0.8603, 0.6701], ["H", "2i", 0.3909, 0.1873, 0.9568], ["H", "2i", 0.4079, 0.618, 0.4271], ["H", "2i", 0.4644, 0.0761, 0.0976], ["H", "2i", 0.5168, 0.5595, 0.2185], ["H", "2i", 0.522, 0.7166, 0.506], ["O", "2i", 0.2177, 0.4182, 0.7891], ["O", "2i", 0.3007, 0.8608, 0.4438], ["O", "2i", 0.3972, 0.7147, 0.8898], ["N", "2i", -0.0022, 0.6803, 0.8752], ["N", "2i", 0.3027, 0.3022, 0.1253]], "relaxed_in": "r²SCAN+rVV10", "starting_structure": "a measured one from the Crystallography Open Database"}, "values": {"filled_shells": {"C 2p": {"electrons_per_atom": 2.7, "centre_eV": -5.5, "lower_mark_eV": -9.5, "upper_mark_eV": -1.7}, "H 1s": {"electrons_per_atom": 0.7, "centre_eV": -5.95, "lower_mark_eV": -9.8, "upper_mark_eV": -3.2}, "O 2p": {"electrons_per_atom": 4.5, "centre_eV": -3.87, "lower_mark_eV": -7.6, "upper_mark_eV": -1.0}, "N 2p": {"electrons_per_atom": 3.3, "centre_eV": -5.56, "lower_mark_eV": -9.7, "upper_mark_eV": -1.2}}, "shares_within_0.3_eV_of_the_valence_band_top_percent": {"C 2p": 63, "O 2p": 20, "N 2p": 14, "H 1s": 2, "the rest": 1}, "shares_within_0.3_eV_of_the_conduction_band_bottom_percent": {"C 2p": 68, "O 2p": 24, "N 2p": 3, "H 1s": 1, "the rest": 3}, "shares_of_the_highest_filled_state_percent": {"C 2p": 61, "O 2p": 20, "N 2p": 16, "H 1s": 2, "the rest": 1}, "shares_of_the_lowest_empty_state_percent": {"C 2p": 68, "O 2p": 25, "N 2p": 3, "H 1s": 1, "the rest": 4}}, "ground_state": {"method": "r²SCAN+rVV10", "program": "our DFT code", "energy_above_hull_meV_per_atom": 184, "magnetic_order": "none"}, "notes_on_the_results": {"notes": ["The remaining notes are on the crystal's structure and ground state.", "Its volume ends 7% smaller than in the measured structure from which it began. The calculation leaves out thermal and zero-point expansion."]}, "run_times": {"this_property": ["Our DFT code, r²SCAN+rVV10 single point with density of states (74 atoms, 48 k-points, 336-point k-mesh for the density of states): 3.9 min on 16 vCPUs (Intel Xeon)."]}}